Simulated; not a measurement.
{"formula": "Na2SO4", "space_group": "Fddd", "property": "relaxed structure and ground state", "method": {"name": "r²SCAN", "program": "dft", "in_general": "The crystal is relaxed with density functional theory in a plane-wave PAW code, using r²SCAN, a meta-GGA functional, with spin. DFT starts from a learned potential's guess (PET-MAD or PET-OMat) where that lies near the starting structure, and from the starting structure too where the guess goes far. A few collinear magnetic orders are tried wherever a moment survives, and the relaxation keeps the starting symmetry unless such an order lowers it. All this is at 0 K, for perfectly ordered crystals, without zero-point energy, spin–orbit coupling, a Hubbard U or long-range dispersion forces."}, "structure": {"origin_choice": 2, "cell": {"a": 5.856, "b": 9.732, "c": 12.267}, "sites": [["Na", "16f", 0.125, 0.44, 0.125], ["S", "8a", 0.125, 0.125, 0.125], ["O", "32h", 0.0213, 0.285, 0.4433]], "relaxed_in": "r²SCAN", "starting_structure": "a measured one from the Crystallography Open Database", "before_relaxation": {"space_group": "Fddd", "origin_choice": 2, "cell": {"a": 5.868, "b": 9.829, "c": 12.302}, "sites": [["Na", "16f", 0.125, 0.4416, 0.125], ["S", "8a", 0.125, 0.125, 0.125], ["O", "32h", 0.0207, 0.2862, 0.4428]]}}, "values": {"volume_Å3_per_atom": 12.48, "density_g_per_cm3": 2.7, "formation_energy_eV_per_atom": -1.969, "cohesive_energy_eV_per_atom": 4.32, "band_gap_eV": 5.94, "least_direct_gap_eV": 5.96, "magnetic_order": "none"}, "measured": ["Measured at an unlisted temperature: a = 5.868 Å, b = 9.829 Å and c = 12.302 Å (Hawthorne and Ferguson, The Canadian Mineralogist 13, 181, 1975; COD 9004092). The relaxed volume is 1.5% smaller. In the measured cell, the relaxed fractional coordinates put every atom within 0.02 Å of its measured place."], "notes_on_the_results": {"notes": ["Relaxed Na₂SO₄: space group Fddd, 14 atoms in the primitive cell, 12.48 Å³ per atom, 2.70 g/cm³", "Neighbours: Na has 6 O (2 at 2.32, 2 at 2.42 and 2 at 2.50 Å). S has 4 O at 1.48 Å. O has 1 S at 1.48 Å and 3 Na (1 at 2.32, 1 at 2.42 and 1 at 2.50 Å). The shortest Na–Na distance is 3.19 Å.", "Formation energy: −1.969 eV per atom, from bcc Na (space group Im-3m), orthorhombic S₈ (space group Fddd) and O₂ molecules.", "Magnetism: no moments survive from a start with parallel spins.", "Band gap (r²SCAN): 5.94 eV, indirect, from a point near k = (0, 0.33, 0) to Γ. At their nearest, the two edges' k-points lie 0.22 Å⁻¹ apart. The least direct gap is 5.96 eV, at Γ. Here k is in the reciprocal axes of the conventional cell."]}, "run_times": {"this_calculation": ["r²SCAN single point, 2 runs (14 atoms): 6 s (245 k-points) and 10 s (63 k-points, spin-polarised) on 4 vCPUs (AMD EPYC).", "r²SCAN relaxation (14 atoms, 63 k-points, 4 steps): 9 s on 4 vCPUs (AMD EPYC).", "r²SCAN single point with band energies, 2 runs (14 atoms, 63 k-points): 4 s (bands at 18 k-points) and 7 s (bands at 72 k-points) on 4 vCPUs (AMD EPYC).", "Together these used 2.4 vCPU-minutes."]}}